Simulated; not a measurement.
{"formula": "C2H7B7ClIP2", "space_group": "P2_1/c", "property": "orbital make-up of the electronic states", "method": {"name": "r²SCAN+rVV10, with Löwdin's projections of the states", "program": "our DFT code", "known_error": "In our tests on 61 crystals, our DFT code and VASP agreed within 0.05 eV on a centre and 1 point on a share nine times in ten, but another choice of orbitals often changes a share by 10 to 60% of itself, and typically moves a centre by 0.1 eV, or by 0.3 for an early metal's d and 0.7 for a metal's p."}, "notes": ["Our DFT code projects the states on free atoms' orbitals, made orthogonal by Löwdin's method, and our own script averages over energy, so counts and shares are approximate.", "A shell's centre is the mean energy of the middle 80% of its filled states, over all its element's atoms, and its marks are the means around their 10% and 90% points. Its count includes its share of the bonds, so a formally empty shell has one too.", "The shares of the highest filled and the lowest empty state are means over any states that are degenerate with them. Those within 0.3 eV can differ, since a flatter band nearby can outweigh that state.", "The rest of the states lies in shells that aren't named, such as most elements' outer s, or in no orbital, as between the atoms.", "These states are calculated without spin–orbit coupling, which would split I 5p.", "The remaining notes are on the crystal's structure and ground state.", "In a crystal of molecules, the gap in r²SCAN+rVV10 was typically 35 to 45% narrower than by G₀W₀ in our tests."], "values": {"filled_shells": {"C 2p": {"electrons_per_atom": 3.3, "centre_eV": null, "lower_mark_eV": null, "upper_mark_eV": -2.0}, "H 1s": {"electrons_per_atom": 0.8, "centre_eV": -4.57, "lower_mark_eV": -8.2, "upper_mark_eV": -2.3}, "B 2p": {"electrons_per_atom": 2.3, "centre_eV": null, "lower_mark_eV": null, "upper_mark_eV": -1.9}, "P 3p": {"electrons_per_atom": 2.9, "centre_eV": null, "lower_mark_eV": null, "upper_mark_eV": -0.9}, "I 5p": {"electrons_per_atom": 5.1, "centre_eV": -1.25, "lower_mark_eV": -3.5, "upper_mark_eV": -0.2}, "Cl 3p": {"electrons_per_atom": 5.3, "centre_eV": -2.94, "lower_mark_eV": -5.8, "upper_mark_eV": -1.4}}, "shares_within_0.3_eV_of_the_valence_band_top_percent": {"I 5p": 47, "P 3p": 19, "B 2p": 18, "C 2p": 7, "Cl 3p": 5, "H 1s": 1, "the rest": 3}, "shares_within_0.3_eV_of_the_conduction_band_bottom_percent": {"P 3p": 43, "B 2p": 33, "C 2p": 8, "H 1s": 1, "I 5p": 1, "Cl 3p": 1, "the rest": 14}, "shares_of_the_highest_filled_state_percent": {"I 5p": 52, "B 2p": 17, "P 3p": 16, "C 2p": 6, "Cl 3p": 5, "H 1s": 1, "the rest": 2}, "shares_of_the_lowest_empty_state_percent": {"P 3p": 49, "B 2p": 32, "C 2p": 8, "H 1s": 1, "the rest": 10}}, "structure": {"cell": {"a": 11.811, "b": 7.394, "c": 13.125, "beta": 114.65}, "sites": [["C", "4e", 0.155, 0.0588, 0.2484], ["C", "4e", 0.1939, 0.185, 0.6224], ["H", "4e", 0.0657, 0.2311, 0.8454], ["H", "4e", 0.1096, 0.5682, 0.1971], ["H", "4e", 0.0991, 0.5494, 0.7595], ["H", "4e", 0.1644, 0.1115, 0.5439], ["H", "4e", 0.299, 0.0608, 0.4576], ["H", "4e", 0.3255, 0.035, 0.9294], ["H", "4e", 0.3708, 0.5387, 0.2226], ["B", "4e", 0.094, 0.2147, 0.1563], ["B", "4e", 0.1358, 0.2395, 0.8021], ["B", "4e", 0.1607, 0.0737, 0.7205], ["B", "4e", 0.2738, 0.1336, 0.3705], ["B", "4e", 0.2842, 0.1323, 0.8509], ["B", "4e", 0.3157, 0.0883, 0.7333], ["B", "4e", 0.3916, 0.2253, 0.3289], ["P", "4e", 0.3093, 0.5255, 0.7604], ["P", "4e", 0.3413, 0.1855, 0.1561], ["I", "4e", 0.1021, 0.7069, 0.4624], ["Cl", "4e", 0.4477, 0.7347, 0.0763]], "relaxed_in": "r²SCAN+rVV10", "starting_structure": "a measured one from the Crystallography Open Database"}, "ground_state": {"method": "r²SCAN+rVV10", "program": "our DFT code", "energy_above_hull_meV_per_atom": 207, "magnetic_order": "none"}, "notes_on_the_results": {"notes": ["Part of C 2p lies far down, among the s bands, which pull its lower mark down to −10.0 eV, and can pull its centre too, which comes out at −5.48 eV, so neither is given as a value.", "Part of B 2p lies far down, among the s bands, which pull its lower mark down to −12.0 eV, and can pull its centre too, which comes out at −5.00 eV, so neither is given as a value.", "Part of P 3p lies far down, among the s bands, which pull its lower mark down to −9.4 eV, and can pull its centre too, which comes out at −3.44 eV, so neither is given as a value.", "Energies are from the valence-band top, and states are counted down to −12 eV, or −17 for C 2p, B 2p, P 3p, I 5p and Cl 3p. A shell may have gaps between its marks, so its centre is a mean and needn't be a level. Weight in a distant band can pull a mark far out, and the centre too."]}, "run_times": {"this_property": ["Our DFT code, r²SCAN+rVV10 single point with density of states (80 atoms, 36 k-points, 240-point k-mesh for the density of states): 4.8 min on 16 vCPUs (AMD EPYC)."]}}